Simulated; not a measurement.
{"formula": "Y5MgAl3", "space_group": "P6_3/mcm", "property": "orbital make-up of the electronic states", "method": {"name": "r²SCAN, with Löwdin's projections of the states", "program": "our DFT code", "known_error": "In our tests on 61 crystals, our DFT code and VASP agreed within 0.05 eV on a centre and 1 point on a share nine times in ten, but another choice of orbitals often changes a share by 10 to 60% of itself, and typically moves a centre by 0.1 eV, or by 0.3 for an early metal's d and 0.7 for a metal's p."}, "notes": ["Our DFT code projects the states on free atoms' orbitals, made orthogonal by Löwdin's method, and our own script averages over energy, so counts and shares are approximate.", "A shell's centre is the mean energy of the middle 80% of its filled states, over all its element's atoms, and its marks are the means around their 10% and 90% points. Its count includes its share of the bonds, so a formally empty shell has one too.", "Energies are from the Fermi level, and states are counted down to −17 eV. A shell may have gaps between its marks, so its centre is a mean and needn't be a level. Weight in a distant band can pull a mark far out, and the centre too.", "Densities of states are of both spins, and are converged to about 5%, except beside narrow peaks and in dips. Those at the Fermi level are averaged over about 0.1 eV, so beside a steep edge they take in its tail.", "The rest of the states lies in shells that aren't named, such as most elements' outer s, or in no orbital, as between the atoms. Most metals' empty p shells aren't projected on, so their neighbours' counts and shares take in part of that weight.", "The d shell of Y is wide enough to take in part of the neighbours' states, so its weight in the filled states and at the Fermi level can be too high."], "structure": {"cell": {"a": 9.059, "c": 6.525}, "sites": [["Y", "4d", "1/3", "2/3", 0], ["Y", "6g", 0.3065, 0, 0.25], ["Mg", "2b", 0, 0, 0], ["Al", "6g", 0.6442, 0, 0.25]], "relaxed_in": "r²SCAN", "starting_structure": "a calculated one from the Alexandria database"}, "values": {"filled_shells": {"Y 4d": {"electrons_per_atom": 2.1, "centre_eV": -1.48, "lower_mark_eV": -4.2, "upper_mark_eV": -0.3}, "Al 3p": {"electrons_per_atom": 2.5, "centre_eV": -1.57, "lower_mark_eV": -3.4, "upper_mark_eV": -0.6}}, "states_at_the_fermi_level_per_eV_per_atom": 0.8, "mean_states_per_eV_per_atom_in_ranges_from_the_fermi_level": {"−1.5 to 0 eV": 0.86, "−0.3 to 0 eV": 0.55, "0 to 0.3 eV": 0.94, "0 to 1.5 eV": 0.78}, "shares_at_the_fermi_level_percent": {"Y 4d": 78, "Al 3p": 14, "the rest": 8}, "states_at_the_fermi_level_per_eV_per_atom_of_its_element": {"Y 4d": 1.12, "Al 3p": 0.35}}, "ground_state": {"method": "r²SCAN", "program": "our DFT code", "energy_above_hull_meV_per_atom": 29, "magnetic_order": "none"}, "notes_on_the_results": {"notes": ["Within 1.5 eV of the Fermi level the density of states, per eV and atom and averaged over about 0.1 eV, is highest (1.32) at −0.80 eV. It stays above half of that from −1.63 to −0.53 eV, which reaches beyond those 1.5 eV. Within 1.5 eV of the Fermi level it is lowest (0.32) at −0.30 eV."]}, "run_times": {"this_property": ["Our DFT code, r²SCAN single point with density of states (18 atoms, 150 k-points, 810-point k-mesh for the density of states): 31 s on 16 vCPUs (AMD EPYC)."]}}